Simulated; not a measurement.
{"formula": "La4AuSe3", "space_group": "P2/c", "property": "relaxed structure and formation energy", "method": {"name": "r²SCAN+rVV10", "program": "our DFT code"}, "notes": ["A learned potential took the relaxation's first steps, and DFT finished it. No distortion of lower symmetry was looked for, except any that an order of spins or orbitals brings, so the crystal may be unstable against one.", "The values with spin–orbit coupling rest on a further run, with no atom moved. All the others leave it out. In our tests on six compounds, our DFT code and VASP differed by 0.01 eV per atom on average in the coupling's effect on the formation energy.", "The hull is built from a list of measured and predicted phases of these elements, in the same method. Most of those were relaxed by a learned potential and then loosely by DFT, which in a few left the potential's cell as it was.", "In our tests the cohesive energies of 22 transition metals missed by 0.4 eV per atom on average, and a compound carries its elements' errors in proportion.", "The states at the Fermi level are averaged over about 0.1 eV.", "A label such as La1 counts that element's sites, in the structure's order.", "The formation energy is relative to double hcp La, fcc Au and trigonal Se.", "Our list of phases has no other structure of this formula, so none was compared."], "values": {"formation_energy_eV_per_atom": -1.89, "energy_above_hull_meV_per_atom": 33, "cohesive_energy_eV_per_atom": 5.49, "band_gap_eV": 0.0, "states_at_fermi_level_per_eV_per_atom": 0.73, "unenhanced_sommerfeld_coefficient_mJ_per_K2_per_mol_of_atoms": 1.71, "density_g_per_cm3": 7.16, "volume_Å3_per_atom": 28.67, "magnetic_order": "none", "formation_energy_with_spin_orbit_eV_per_atom": -1.901, "band_gap_with_spin_orbit_eV": 0.0, "states_at_fermi_level_with_spin_orbit_per_eV_per_atom": 0.72, "dimensions_of_bonding": 3, "is_polar": false, "nearest_neighbours_Å": {"La–Se": 3.04, "La–Au": 3.06}, "neighbours": {"La1": "5 Se at 3.04 to 3.08 Å and 1 Au at 3.06 Å", "La2": "4 Se (1 at 3.05 and 3 at 3.07 Å) and 2 Au at 3.06 and 3.07 Å [LaSe₄, with angles of 89, 90, 91 and 179°]", "Au": "6 La (4 at 3.06 and 2 at 3.07 Å) [octahedron]", "Se1": "6 La (2 at 3.04, 2 at 3.06 and 2 at 3.07 Å)", "Se2": "6 La (4 at 3.05 and 2 at 3.07 Å)", "Se3": "6 La (2 at 3.04, 2 at 3.07 and 2 at 3.08 Å)"}, "lowest_mixture_of_other_formulas": [{"formula": "LaSe", "space_group": "Fm-3m", "share_of_atoms": 0.75, "formation_energy_eV_per_atom": -2.274, "structure_is_from": "the Materials Project"}, {"formula": "LaAu", "space_group": "Cmcm", "share_of_atoms": 0.25, "formation_energy_eV_per_atom": -0.87, "structure_is_from": "the Materials Project"}], "energy_above_that_mixture_meV_per_atom": 33}, "structure": {"cell": {"a": 7.549, "b": 8.663, "c": 7.438, "beta": 109.41}, "sites": [["La", "4g", 0.2482, 0.1251, 0.001], ["La", "4g", 0.252, 0.3742, 0.5015], ["Au", "2e", 0, 0.6242, 0.25], ["Se", "2e", 0, 0.1243, 0.25], ["Se", "2f", 0.5, 0.3726, 0.25], ["Se", "2f", 0.5, 0.8792, 0.25]], "relaxed_in": "r²SCAN+rVV10", "before_relaxation": {"source": "a calculated one from the Alexandria database", "space_group": "P2/c", "cell": {"a": 7.573, "b": 8.686, "c": 7.479, "beta": 109.45}, "sites": [["La", "4g", 0.2496, 0.1232, 0.0029], ["La", "4g", 0.2551, 0.3728, 0.5005], ["Au", "2e", 0, 0.624, 0.25], ["Se", "2e", 0, 0.1249, 0.25], ["Se", "2f", 0.5, 0.3731, 0.25], ["Se", "2f", 0.5, 0.878, 0.25]]}}, "notes_on_the_results": {"notes": ["Through its 5 Se, La1 shares edges with 8 La, and corners with 9 La (La–Se–La 89 to 180°). Through its 4 Se, La2 shares edges with 5 La, and corners with 10 La (La–Se–La 89 to 180°). That count leaves out Au.", "No lower state came from starting with parallel or opposed spins."], "on_the_method": {"known_error": "On compounds with a large volume per atom in our tests, it missed measured formation enthalpies by 0.06 eV per atom and volumes by 1.7% on average. Its competing phases and elements may have used any of our builds. Put on one zero, their energies agreed within 0.13 meV per atom in nine of ten, but about one magnetic run in fifty ended in another state."}}, "run_times": {"relaxation_and_ground_state": ["The learned potential PET-MAD, first guess at the structure, which DFT may not use (16 atoms): 13 s on 4 vCPUs (AMD EPYC).", "Our DFT code, r²SCAN+rVV10 single point, 11 runs (16 atoms): from 11 s (72 k-points, light settings) to 32 s (72 k-points, spin-polarised, light settings) on 16 vCPUs, summing to 4.0 min.", "Our DFT code, r²SCAN+rVV10 relaxation (16 atoms, 90 k-points, 5 steps): 65 s on 16 vCPUs (Intel Xeon).", "Our DFT code, r²SCAN+rVV10 single point with band energies (16 atoms, 120 k-points, bands at 171 k-points): 40 s on 16 vCPUs (AMD EPYC).", "Our DFT code, r²SCAN+rVV10 single point with density of states (16 atoms, 40 k-points, 320-point k-mesh for the density of states): 26 s on 16 vCPUs (AMD EPYC).", "Our DFT code, r²SCAN+rVV10+SOC single point with density of states (16 atoms, 40 k-points, 320-point k-mesh for the density of states): 93 s on 16 vCPUs (AMD EPYC).", "Together these used 2.1 vCPU-hours."]}}